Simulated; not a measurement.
{"material": "amorphous SiO₂/largely crystalline HfO₂ with an oxide layer of 50% Ta and 50% Tl", "family": "dipole layers between amorphous silica and largely crystalline hafnia", "design": {"dopant": "Tl", "codopant": "Ta", "share": 50}, "added_cations_1e14_per_cm2": {"Ta": 3.63, "Tl": 3.63}, "method": "Learned potentials made this structure. NEP89 quenched the two films, and PET-MAD relaxed them, and then, with every mass set to 25 u, melted the middle of the stack at 5000 K, held it at 3200 K for 4.5 ps, cooled it to 1400 K in 9 ps and then to 100 K, and relaxed it. r²SCAN at 500 eV (PAW, Γ point, dipole correction) then relaxed it for up to 12 steps, towards 0.12 eV/Å. Atoms tagged 0 stayed where the potentials put them, and those tagged 2 moved as one body. The undoped stacks' and crystalline oxides' values were calculated beforehand in the DFT code, with the same PAW files. A threshold shift is the vacuum step of a blank, which is the same stack with a layer of HfO₂, less this stack's.", "check_against_measurements": "This method missed its check: for six elements, differences between mean shifts were 0.32 V off, where 0.25 was allowed and predicting no change gives 0.44. That supports a large change's direction, and not its size. The other quantities are unchecked. No measured shift was compared for Tl.", "limits": "There is no silicon channel, gate metal or fixed charge, and the layer was put at the interface by hand. The potentials have no explicit long-range electrostatics. PET-MAD's energies favour large dipoles more than r²SCAN's do, so it probably exaggerates differences between layers. The slab's free faces can set its gap. The melt's height is fixed by an assumed volume for each oxide, which the added thickness mostly repeats.", "note": "This is one small glass. Its step scatters from glass to glass by 0.6 to 1.2 V, depending on the layer, so only the mean of many is a prediction. A state's shares are as the DFT code divides it among the atoms, and another division would give other shares.", "zero_of_the_shifts": "The blank only adds HfO₂ to HfO₂, which should shift nothing, yet its vacuum step lies 0.26 ± 0.05 V from that of the stack with no layer, for an unknown cause. So the zero of these shifts is unsure by about that much, and those from the blank were mostly more negative than the measured ones.", "threshold_shift_of_all_cells_V": {"mean": -0.627, "standard_error": 0.073, "cells": 128, "mean_from_the_stack_with_no_layer": -0.362}, "r2SCAN": {"vacuum_step_hafnia_less_silica_eV": -0.454, "slab_gap_eV": 3.345, "highest_filled_state_shares": {"O": 0.65, "Si": 0.01, "Hf": 0.02, "Ta": 0.03, "Tl": 0.3}, "lowest_empty_state_shares": {"O": 0.3, "Si": 0.01, "Hf": 0.01, "Ta": 0.02, "Tl": 0.66}, "threshold_shift_V": -1.046, "largest_force_left_eV_per_angstrom": 0.272, "dopants": {"Ta": {"effective_coordination_number": 4.86, "oxygen_bond_angstrom": 1.939, "share_of_its_oxygens_on_Si": 0.39, "share_of_its_oxygens_on_Hf": 0.5}, "Tl": {"effective_coordination_number": 2.9, "oxygen_bond_angstrom": 2.644, "share_of_its_oxygens_on_Si": 0.55, "share_of_its_oxygens_on_Hf": 0.45}}, "Si_O_Si_bridges": 42, "oxygens_on_one_Si": 13, "O_O_bonds": 0}, "structure_from_the_learned_potentials": {"cell_angstrom": [10.5, 10.5, 30.0], "elements": "O Si O O O O Si O O O Si O O O Si O O Si O Si O Si O O O Si O Si Si O Si Si O O O O Si O O O O O Si O O O O O Si Si Si Si O O O O O O O O Si O O Si Si Si O O Si O Si O O Hf O Hf Hf Hf Hf O Hf O Hf Hf O O Hf O Hf O Hf O Hf O O Hf O O O Hf O Hf O O O O O O O O O O Hf O O O O O O O O O O O Hf Hf Hf O Hf O O Hf O O O O Hf O Hf O Hf O O O Ta O O O O Ta O O O O O Tl O Tl Ta Tl O Ta O Tl", "tags": "01010000100110100100010101110100001000111101111011010101101111101001001111221122122112121211222211111221222112212122211112221221111212111222212111111111111111111111", "positions_angstrom": [[2.121, 7.28, 5.492], [5.157, 1.748, 13.505], [10.264, 1.556, 8.227], [8.325, 2.082, 16.767], [2.691, 8.242, 7.982], [8.355, 8.876, 7.047], [4.831, 10.38, 6.376], [0.05, 10.174, 6.266], [2.729, 4.838, 14.974], [6.27, 8.581, 8.615], [0.687, 0.964, 7.004], [2.423, 9.57, 11.712], [1.627, 2.598, 9.962], [10.127, 7.461, 5.863], [1.642, 8.146, 11.694], [0.096, 8.623, 8.279], [5.405, 4.219, 6.642], [5.789, 6.929, 9.723], [1.073, 3.748, 7.832], [0.381, 2.865, 8.986], [3.674, 9.359, 5.798], [9.765, 4.064, 11.359], [3.021, 3.514, 5.969], [5.804, 1.545, 14.94], [0.8, 4.905, 5.508], [4.183, 4.466, 14.354], [8.844, 2.889, 11.984], [1.09, 1.112, 18.875], [0.868, 6.426, 6.076], [6.824, 4.535, 11.885], [1.425, 3.586, 6.257], [3.498, 0.993, 8.598], [4.831, 1.484, 5.902], [4.603, 10.494, 7.968], [6.352, 1.992, 12.383], [6.742, 6.724, 6.885], [9.913, 8.779, 6.817], [4.023, 2.496, 8.201], [3.586, 0.742, 10.18], [3.162, 4.456, 11.235], [5.252, 4.439, 15.506], [9.189, 5.559, 11.542], [6.857, 8.356, 7.129], [4.564, 6.89, 10.786], [2.509, 6.906, 12.222], [9.779, 3.724, 9.763], [7.13, 6.882, 10.656], [1.055, 6.288, 7.695], [3.695, 5.904, 11.82], [7.654, 5.931, 11.966], [1.317, 7.613, 8.585], [0.445, 8.364, 14.324], [0.813, 2.128, 5.854], [0.345, 8.4, 12.645], [2.126, 0.716, 7.746], [2.316, 1.845, 12.178], [6.041, 10.4, 18.968], [6.137, 9.443, 6.133], [4.172, 3.051, 13.537], [1.273, 7.624, 10.187], [3.15, 0.517, 11.724], [0.743, 3.973, 12.003], [4.503, 5.614, 13.186], [5.452, 5.758, 7.255], [7.392, 3.199, 12.667], [3.242, 7.932, 6.464], [4.287, 6.706, 6.649], [4.353, 0.474, 12.82], [4.372, 2.923, 6.658], [5.309, 5.519, 8.862], [2.057, 3.249, 11.396], [7.74, 4.93, 16.478], [4.53, 2.156, 20.192], [8.094, 5.776, 18.988], [2.534, 3.372, 22.487], [4.285, 4.786, 22.973], [4.253, 6.074, 19.07], [9.594, 2.963, 20.363], [4.284, 10.033, 22.986], [6.039, 5.898, 22.692], [5.981, 8.806, 20.32], [9.533, 3.368, 22.491], [0.784, 4.784, 22.973], [2.558, 8.768, 20.405], [1.595, 7.261, 14.601], [2.534, 0.646, 22.69], [9.295, 8.65, 20.331], [4.283, 8.66, 24.458], [7.912, 0.888, 18.293], [7.781, 3.411, 24.445], [4.49, 1.07, 18.406], [4.345, 4.639, 20.857], [9.535, 2.118, 24.074], [2.534, 8.62, 22.503], [4.281, 3.414, 24.443], [0.786, 10.032, 22.986], [4.407, 7.47, 20.471], [8.538, 7.044, 17.346], [2.543, 1.999, 18.569], [0.865, 5.58, 19.14], [9.814, 5.442, 14.704], [7.786, 4.784, 22.976], [0.784, 6.218, 24.503], [7.752, 9.837, 20.95], [4.285, 0.975, 24.503], [6.032, 3.374, 22.489], [6.032, 8.621, 22.503], [0.838, 4.442, 20.834], [7.673, 2.198, 19.933], [0.785, 0.974, 24.504], [0.787, 3.412, 24.443], [1.686, 8.109, 17.006], [2.535, 7.365, 24.082], [2.747, 4.623, 18.931], [7.79, 6.218, 24.506], [9.534, 0.641, 22.695], [6.037, 0.646, 22.692], [0.666, 9.404, 20.905], [6.792, 7.756, 15.633], [9.907, 6.829, 19.678], [1.064, 1.935, 20.422], [9.536, 5.896, 22.688], [9.533, 8.618, 22.501], [4.285, 6.219, 24.502], [6.109, 3.49, 20.324], [7.783, 10.032, 22.988], [6.035, 2.122, 24.073], [7.883, 4.563, 20.845], [2.744, 3.196, 20.331], [8.672, 9.42, 18.514], [7.176, 10.234, 16.634], [2.536, 2.122, 24.072], [3.68, 10.467, 16.791], [2.533, 5.898, 22.687], [0.77, 0.826, 17.196], [3.742, 6.436, 17.102], [6.746, 3.188, 16.057], [7.785, 0.973, 24.508], [9.536, 7.364, 24.082], [0.785, 8.659, 24.458], [6.036, 7.367, 24.084], [2.196, 7.059, 19.47], [7.78, 8.658, 24.459], [4.201, 9.927, 20.829], [2.155, 6.282, 16.143], [7.645, 3.416, 14.216], [1.144, 9.755, 14.899], [6.109, 5.037, 18.958], [5.832, 2.334, 17.794], [1.899, 9.908, 16.692], [1.953, 10.112, 18.901], [9.861, 1.29, 19.08], [7.58, 6.579, 13.413], [7.557, 7.372, 20.176], [9.512, 8.098, 14.993], [8.568, 9.37, 10.366], [0.848, 5.434, 17.112], [4.773, 8.456, 14.535], [8.402, 6.348, 15.287], [8.358, 0.357, 14.648], [9.59, 4.313, 18.877], [7.218, 8.483, 17.298], [5.786, 7.854, 18.346], [10.465, 3.205, 15.544]]}, "structure_after_r2SCAN": {"cell_angstrom": [10.5, 10.5, 30.0], "elements": "O Si O O O O Si O O O Si O O O Si O O Si O Si O Si O O O Si O Si Si O Si Si O O O O Si O O O O O Si O O O O O Si Si Si Si O O O O O O O O Si O O Si Si Si O O Si O Si O O Hf O Hf Hf Hf Hf O Hf O Hf Hf O O Hf O Hf O Hf O Hf O O Hf O O O Hf O Hf O O O O O O O O O O Hf O O O O O O O O O O O Hf Hf Hf O Hf O O Hf O O O O Hf O Hf O Hf O O O Ta O O O O Ta O O O O O Tl O Tl Ta Tl O Ta O Tl", "tags": "01010000100110100100010101110100001000111101111011010101101111101001001111221122122112121211222211111221222112212122211112221221111212111222212111111111111111111111", "positions_angstrom": [[2.121, 7.28, 5.492], [5.133, 1.708, 13.417], [10.264, 1.556, 8.227], [8.216, 1.925, 16.515], [2.691, 8.242, 7.982], [8.355, 8.876, 7.047], [4.831, 10.38, 6.376], [0.05, 10.174, 6.266], [2.595, 4.724, 14.744], [6.27, 8.581, 8.615], [0.687, 0.964, 7.004], [2.289, 9.624, 11.673], [1.636, 2.634, 9.956], [10.127, 7.461, 5.863], [1.613, 8.153, 11.658], [0.096, 8.623, 8.279], [5.405, 4.219, 6.642], [5.784, 6.989, 9.667], [1.073, 3.748, 7.832], [0.381, 2.865, 8.986], [3.674, 9.359, 5.798], [9.734, 4.064, 11.368], [3.021, 3.514, 5.969], [5.736, 1.474, 14.87], [0.8, 4.905, 5.508], [4.112, 4.42, 14.262], [8.816, 2.918, 12.053], [0.972, 0.974, 18.664], [0.868, 6.426, 6.076], [6.772, 4.51, 11.779], [1.425, 3.586, 6.257], [3.498, 0.993, 8.598], [4.831, 1.484, 5.902], [4.603, 10.494, 7.968], [6.356, 1.943, 12.33], [6.742, 6.724, 6.885], [9.913, 8.779, 6.817], [4.023, 2.496, 8.201], [3.561, 0.743, 10.173], [3.114, 4.525, 11.214], [5.093, 4.327, 15.497], [9.135, 5.552, 11.514], [6.857, 8.356, 7.129], [4.559, 6.936, 10.747], [2.558, 7.004, 12.236], [9.759, 3.687, 9.778], [7.115, 6.881, 10.595], [1.055, 6.288, 7.695], [3.699, 5.96, 11.795], [7.585, 5.915, 11.873], [1.317, 7.613, 8.585], [0.283, 8.265, 14.204], [0.813, 2.128, 5.854], [0.236, 8.358, 12.52], [2.126, 0.716, 7.746], [2.275, 1.872, 12.164], [6.079, 10.022, 18.693], [6.137, 9.443, 6.133], [4.195, 3.037, 13.402], [1.307, 7.566, 10.175], [3.08, 0.532, 11.702], [0.714, 3.993, 12.0], [4.499, 5.614, 13.16], [5.452, 5.758, 7.255], [7.318, 3.215, 12.63], [3.242, 7.932, 6.464], [4.287, 6.706, 6.649], [4.308, 0.441, 12.763], [4.372, 2.923, 6.658], [5.309, 5.519, 8.862], [2.037, 3.294, 11.393], [7.63, 4.831, 16.55], [4.463, 1.983, 20.078], [7.991, 5.516, 18.58], [2.408, 3.195, 22.266], [4.158, 4.609, 22.752], [4.134, 5.942, 18.858], [9.487, 2.81, 20.162], [4.158, 9.856, 22.766], [5.912, 5.721, 22.472], [5.819, 8.541, 20.14], [9.407, 3.191, 22.27], [0.658, 4.607, 22.752], [2.396, 8.579, 20.182], [1.328, 7.074, 14.422], [2.408, 0.469, 22.47], [9.185, 8.473, 20.078], [4.157, 8.482, 24.238], [7.837, 0.748, 18.09], [7.654, 3.234, 24.225], [4.42, 0.75, 18.435], [4.233, 4.469, 20.638], [9.409, 1.94, 23.854], [2.407, 8.443, 22.282], [4.155, 3.237, 24.223], [0.659, 9.855, 22.766], [4.24, 7.256, 20.386], [8.462, 6.996, 17.129], [2.538, 1.726, 18.472], [0.743, 5.399, 18.951], [9.586, 5.33, 14.608], [7.66, 4.607, 22.756], [0.658, 6.041, 24.283], [7.609, 9.579, 20.749], [4.159, 0.798, 24.282], [5.905, 3.197, 22.268], [5.906, 8.444, 22.282], [0.707, 4.275, 20.632], [7.577, 2.01, 19.765], [0.659, 0.797, 24.284], [0.661, 3.236, 24.223], [1.55, 7.954, 16.796], [2.408, 7.188, 23.862], [2.613, 4.43, 18.725], [7.664, 6.041, 24.286], [9.408, 0.464, 22.475], [5.91, 0.469, 22.472], [0.536, 9.233, 20.7], [6.557, 7.589, 15.643], [9.76, 6.626, 19.469], [0.941, 1.788, 20.202], [9.41, 5.719, 22.468], [9.406, 8.44, 22.281], [4.158, 6.042, 24.282], [6.013, 3.338, 20.117], [7.657, 9.854, 22.768], [5.909, 1.945, 23.853], [7.765, 4.427, 20.594], [2.659, 3.025, 20.13], [8.672, 9.33, 18.309], [7.12, 10.021, 16.457], [2.409, 1.946, 23.852], [3.6, 10.235, 16.735], [2.407, 5.721, 22.467], [0.761, 0.81, 16.96], [3.563, 6.236, 16.88], [6.582, 3.084, 16.032], [7.659, 0.796, 24.288], [9.41, 7.187, 23.862], [0.658, 8.482, 24.238], [5.91, 7.19, 23.863], [2.074, 6.897, 19.23], [7.654, 8.481, 24.239], [4.048, 9.818, 20.376], [1.969, 6.131, 15.958], [7.421, 3.507, 14.185], [1.006, 9.636, 14.764], [5.966, 4.838, 18.714], [5.784, 2.021, 17.73], [1.802, 9.771, 16.558], [1.67, 9.897, 18.665], [9.756, 1.17, 18.83], [7.444, 6.611, 13.3], [7.381, 7.304, 19.575], [9.306, 8.027, 14.79], [8.442, 9.364, 11.429], [0.695, 5.239, 16.923], [4.574, 8.316, 14.62], [8.23, 6.302, 15.182], [8.184, 0.284, 14.558], [9.504, 4.101, 18.639], [7.026, 8.349, 17.319], [5.39, 7.669, 18.144], [10.423, 3.052, 15.306]]}, "run_times": ["melt and quench of 2 cells with the learned potential PET-MAD, 64 runs (164 atoms): 2,117 to 5,622 s each on 4 vCPUs (AMD EPYC, Intel Xeon).", "r²SCAN relaxation, 128 runs (164 atoms): 115 to 777 s each on 16 vCPUs (AMD EPYC, Intel Xeon).", "HSE06 single point, 4 runs (164 atoms): 643 to 810 s each on 16 vCPUs (AMD EPYC)."]}